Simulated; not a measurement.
{"formula": "ZnZrO3", "space_group": "R-3c", "property": "point defect", "of": {"defect": "O vacancy"}, "method": {"name": "r²SCAN supercell at one k-point, searched from several starting structures in PBEsol, corrected for its size, and set against HSE06's band edges", "program": "VASP 6.6.1, with our DFT code for the band edges and the permittivity, and pydefect 0.10.1 for the correction", "known_error": "Seven anion vacancies' levels were 0.6 eV from measured ones on average; formation energies were 0.5 eV off for Schottky and Frenkel pairs, nearly all in halides, and a like calculation of neutral oxygen vacancies was 0.8 eV off."}, "notes": ["The remaining notes are on the crystal's structure and ground state.", "The gap in r²SCAN is typically 20 to 30% too narrow, by our tests."], "caution": "Some of these results are doubtful; see the notes after them.", "structure": {"cell": {"a": 5.346, "c": 14.573}, "sites": [["Zn", "6a", 0, 0, 0.25], ["Zr", "6b", 0, 0, 0], ["O", "18e", 0.3575, 0, 0.25]], "relaxed_in": "r²SCAN", "starting_structure": "a guess, made by putting other elements into a known structure and scaling its cell"}, "values": {"stable_charges": null, "transition_levels": null, "formation_energy_with_fermi_level_at_valence_band_top_eV": null, "formation_energy_with_fermi_level_in_mid_gap_eV": null}, "ground_state": {"method": "r²SCAN", "program": "our DFT code", "energy_above_hull_meV_per_atom": 98, "magnetic_order": "none"}, "notes_on_the_results": {"notes": ["By its imaginary polar vibration the perfect crystal would distort at 0 K, and these numbers are for the undistorted form.", "Charges from +2 to 0 were calculated, in a supercell of 60 atoms whose images lie 9.5 Å apart. There, at one mean-value k-point, away from Γ, VASP relaxed three defect structures with PBEsol, and then, with r²SCAN, the best at each charge that the defect held. A relaxation stops, often at its first step in the second functional, once it is predicted to gain under 4 meV more in the first or 8 meV in the second, and that gain is counted. One that runs out of steps may have up to 50 meV left. The size correction (after Kumagai and Oba) uses a static permittivity taken as 27 to over 200 by axis. In our DFT code's perturbation theory with r²SCAN a polar vibration is imaginary, at 41i cm⁻¹, so the crystal has no static permittivity of its own, and that vibration is taken as real and very soft.", "The band edges are HSE06's, by our DFT code, 5.4 eV apart. Aligned by the mean electrostatic potential, HSE06's valence-band top lies 0.81 eV below r²SCAN's, and its conduction-band bottom 0.33 eV above r²SCAN's, whose gap is 4.22 eV with the supercell's settings. Unless it is said below, a deep level stays put while those edges move, so its depth changes by that edge's shift.", "The defect's levels aren't settled, since at a charge of +2 and 0 the whole cell rearranged. Started from the same rearrangement, the perfect supercell falls by 0.10 eV in PBEsol, so at the search's rough settings the crystal itself isn't stable.", "These further numbers aren't settled. States at a charge of +2 and 0 aren't counted, since the whole cell rearranged. If they are counted, then by r²SCAN's own states, at +2 and 0, (+2/0) lies 1.89 eV below the conduction-band bottom. A rearranged cell's energy may include the 0.10 eV that the perfect supercell gains too. The formation energy in mid-gap is then 0.22 eV, under the conditions of growth that favour the defect most."]}, "run_times": {"this_property": ["Our DFT code, r²SCAN single point (10 atoms, 108 k-points): 6 s on 4 vCPUs (AMD EPYC).", "Our DFT code, HSE06 single point with band energies (10 atoms, 50 k-points, bands at 2 k-points): 15 s on 16 vCPUs (AMD EPYC).", "Our DFT code, r²SCAN single point with band energies (10 atoms, 196 k-points, bands at 4 k-points): 9 s on 4 vCPUs (AMD EPYC).", "Our DFT code, r²SCAN DFPT Γ-point phonons, permittivity and Born charges with their ground state (10 atoms, 108 k-points, further k-points of its own for the field's response): 16 s on 16 vCPUs (AMD EPYC).", "pydefect, finite-size charge corrections, 2 runs: 2 s each on 4 vCPUs (AMD EPYC).", "Its runs, timed or not, include those on the perfect crystal, and any on an element, but not those behind its hull of competing phases."]}}